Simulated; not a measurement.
{"formula": "Fe3Co2Pt3", "space_group": "Immm", "property": "electric field gradients and quadrupole couplings", "method": {"name": "r²SCAN", "program": "dft", "known_error": "These runs use the DFT code's usual PAW data, as the ground state did."}, "notes": ["The gradients are for atoms at rest. Vzz is the tensor's principal value of largest size. A coupling is the size of eQVzz/h, for the isotope's tabulated quadrupole moment Q (Stone, IAEA, INDC(NDS)-0833, 2021). A site's number counts its element's sites in the structure's order.", "Spin–orbit coupling is left out, which can move the gradients at and beside Pt. In our tests it moved some heavy elements' by next to nothing, and Bi's in Bi₂Se₃ by over half.", "The gradients are those of the magnetic state, whose order, uneven filling of the orbitals or slight distortion can give a site a gradient or an asymmetry that the structure's symmetry forbids. Where it makes a site's atoms differ, the largest is given. An NQR line leaves out the hyperfine field of that order, which would split it.", "The remaining notes are on the crystal's structure and ground state.", "r²SCAN puts the magnetic metals Cr, Fe and Co too low in energy beside many of their compounds, so one that has been made can seem unstable, most of all where that element is among its competing phases.", "r²SCAN can give a metal moments that are too large, or that the real one lacks, and can choose the wrong order."], "caution": "Some of these results are doubtful; see the notes after them.", "values": {"sites": {"Fe1": {"Vzz_1e21_V_per_m2": 0.23, "asymmetry": 0.32}, "Fe2": {"Vzz_1e21_V_per_m2": -0.59, "asymmetry": 0.11}, "Co": {"Vzz_1e21_V_per_m2": 0.58, "asymmetry": 0.23, "isotope": "59Co", "quadrupole_coupling_size_MHz": 5.94, "highest_NQR_line_MHz": 1.27}, "Pt1": {"Vzz_1e21_V_per_m2": 7.7, "asymmetry": 0.34, "Vzz_axis": "along a"}, "Pt2": {"Vzz_1e21_V_per_m2": 4.26, "asymmetry": 0.23, "Vzz_axis": "along a"}}}, "structure": {"cell": {"a": 3.686, "b": 3.806, "c": 14.979}, "sites": [["Fe", "2a", 0, 0, 0], ["Fe", "4j", 0.5, 0, 0.3637], ["Co", "4i", 0, 0, 0.2507], ["Pt", "2c", 0.5, 0.5, 0], ["Pt", "4j", 0.5, 0, 0.1301]], "relaxed_in": "r²SCAN", "starting_structure": "a calculated one from the Alexandria database"}, "ground_state": {"method": "r²SCAN", "program": "dft", "energy_above_hull_meV_per_atom": 70, "magnetic_order": "ferromagnetic"}, "notes_on_the_results": {"notes": ["By Löwdin's projections in the DFT code, Pt1's d orbitals hold 9.07 electrons, and dxy + dx²−y² − (dxz + dyz)/2 − dz² is −0.05, with z along the axis of Vzz; Pt2's d orbitals hold 9.06 electrons, and dxy + dx²−y² − (dxz + dyz)/2 − dz² is −0.02, with z along the axis of Vzz. These counts move charge from anions to cations, so they compare only between sites with like neighbours, and to about 0.03 electron. A positive imbalance makes Vzz more positive, but uneven p orbitals, which aren't counted, often outweigh it.", "The gradient at Pt1 and Pt2 is what is left of large parts that cancel.", "At Fe1, Fe2 and Co, a coarser mesh of k-points may change the gradient by up to a quarter, or by 0.04 × 10²¹ V/m² where it is small.", "We haven't compared a gradient at Pt1 and Pt2 with measurement, so the known error doesn't cover it."]}, "run_times": {"this_property": ["r²SCAN single point with electric field gradients (8 atoms, 3,888 k-points, spin-polarised): 2.7 min on 16 vCPUs (Intel Xeon).", "r²SCAN single point with electric field gradients on a coarser k-mesh as a check (8 atoms, 1,728 k-points, spin-polarised): 51 s on 16 vCPUs (Intel Xeon).", "r²SCAN single point (8 atoms, 1,125 k-points, spin-polarised): 67 s on 16 vCPUs (AMD EPYC).", "Together these used 74 vCPU-minutes."]}}